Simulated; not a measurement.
{"formula": "La3UO7", "space_group": "Cmcm", "property": "Bader charges", "method": {"name": "r²SCAN+U (U = 1 eV on uranium), with Bader's analysis of the density", "program": "our DFT code", "known_error": "In our tests on over 100 crystals, our DFT code's and VASP's mean charges of an element differed by 0.01 e in the median, and by about 0.3 e at most, in perchlorates, where our DFT code's match a calculation with all the electrons."}, "notes": ["Sites are numbered by element in the order of the structure's list, and are given only where an element's atoms differ by 0.05 e or more.", "A Bader charge is not an oxidation state: in a salt it's usually smaller, and in an alloy it also counts how the atoms share the space.", "Our own script averages the atoms' charges, and gives any maximum of the density on a bond between two like atoms of a non-metal or metalloid to those atoms.", "The values leave out spin–orbit coupling.", "The remaining notes are on the crystal's structure and ground state.", "The ground state's moments on uranium are the spins alone, without the orbital moments that spin–orbit coupling brings. The real moments on uranium, and their order, may be quite different, or they may vanish.", "In our tests on UO₂, CeO₂ and CeF₃, the gap in r²SCAN+U was about 1 to 3 eV too narrow (against the measured gaps in Chen and Kaltsoyannis, J. Phys. Chem. C 126, 11426, 2022; Lukens et al., Chemical Science, 2023; and Itoh et al., Journal of Luminescence, 2009).", "With spin–orbit coupling a gap in r²SCAN+U is usually too narrow, so it needn't be nearer the real one than the gap without.", "r²SCAN+U can choose the wrong magnetic order, or give one to a crystal that really has none."], "caution": "The crystal's structure or ground state is in some doubt; see the notes after the results.", "structure": {"cell": {"a": 7.88, "b": 11.267, "c": 8.058}, "sites": [["La", "4a", 0, 0, 0], ["La", "8g", 0.2345, 0.2639, 0.25], ["U", "4b", 0, 0.5, 0], ["O", "4c", 0, 0.1345, 0.25], ["O", "4c", 0, 0.4206, 0.25], ["O", "4c", 0, 0.8708, 0.25], ["O", "16h", 0.2028, 0.3773, 0.5281]], "relaxed_in": "r²SCAN+U (U = 1 eV on uranium)", "starting_structure": "a calculated one from the Alexandria database"}, "values": {"mean_charges_e": {"La": 2.16, "U": 2.78, "O": -1.32}, "charges_of_unlike_sites_e": {"O1": -1.37, "O2": -1.29, "O3": -1.4, "O4": -1.3}, "mean_basin_volumes_Å3": {"La": 18.8, "U": 15.9, "O": 15.2}}, "ground_state": {"method": "r²SCAN+U", "program": "our DFT code", "energy_above_hull_meV_per_atom": 0, "magnetic_order": "ferromagnetic", "kind_of_order_is_decided_in_this_method": false}, "notes_on_the_results": {"notes": ["The remaining notes are on the crystal's structure and ground state.", "The magnetic order is undecided, since the lowest states are too close to rank with confidence."]}, "run_times": {"this_property": ["Our DFT code, r²SCAN+U single point with Bader charges (22 atoms, 128 k-points, spin-polarised): 77 s on 16 vCPUs (Intel Xeon)."]}}